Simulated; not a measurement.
{"formula": "AgAlS2", "space_group": "I-42d", "property": "relaxed structure and ground state", "method": {"name": "r²SCAN+D4", "program": "dft", "in_general": "The crystal is relaxed with density functional theory in a plane-wave PAW code, using r²SCAN+D4, with spin. That is r²SCAN, a meta-GGA functional, with the D4 correction for dispersion forces. DFT starts from a learned potential's guess (PET-MAD or PET-OMat) where that lies near the starting structure, and from the starting structure too where the guess goes far. A few collinear magnetic orders are tried wherever a moment survives, and the relaxation keeps the starting symmetry unless such an order lowers it. All this is at 0 K, for perfectly ordered crystals, without zero-point energy, spin–orbit coupling or a Hubbard U. D4 adds an attraction between pairs of atoms, whose strength goes by their elements, their numbers of neighbours and their estimated charges, and a term for triples. For many elements the pairs' strength can change abruptly with the number of neighbours, which put steps of up to 40 meV per atom in the energies of their measured crystals as we scaled the cells. Such steps turned up with Be, Na, Mg, K, Ca, Cr, Mn, Fe, Co, Ni, Rb, Sr, Tc, Ru, Pd, In, Sn, Cs, Ba, Eu, Re, Os, Tl and Pb, though seldom with some of them. Smaller ones, of up to about 7 meV per atom, also turned up with some of the other elements, most often Mo and W."}, "structure": {"cell": {"a": 5.709, "c": 10.293}, "sites": [["Ag", "4a", 0, 0, 0], ["Al", "4b", 0, 0, 0.5], ["S", "8d", 0.2944, 0.25, 0.125]], "relaxed_in": "r²SCAN+D4", "starting_structure": "a measured one from the Crystallography Open Database", "before_relaxation": {"space_group": "I-42d", "cell": {"a": 5.695, "c": 10.26}, "sites": [["Ag", "4a", 0, 0, 0], ["Al", "4b", 0, 0, 0.5], ["S", "8d", 0.3, 0.25, 0.125]]}}, "values": {"volume_Å3_per_atom": 20.97, "density_g_per_cm3": 3.94, "formation_energy_eV_per_atom": -0.911, "band_gap_eV": 2.55, "least_direct_gap_eV": 2.56, "magnetic_order": "none"}, "measured": ["Measured at an unlisted temperature: a = 5.695 Å and c = 10.260 Å (Hahn et al., Zeitschrift für anorganische und allgemeine Chemie, 1953; COD 1509153). The relaxed volume is 0.8% larger. In the measured cell, the relaxed fractional coordinates put every atom within 0.04 Å of its measured place."], "notes_on_the_results": {"notes": ["Relaxed AgAlS₂: space group I-42d, 8 atoms in the primitive cell, 20.97 Å³ per atom, 3.94 g/cm³", "Neighbours: Ag has 4 S at 2.55 Å [AgS₄ tetrahedron, angles 105 to 119°]. Al has 4 S at 2.25 Å [AlS₄ tetrahedron]. S has 2 Al at 2.25 Å (117° apart) and 2 Ag at 2.55 Å. The shortest Ag–Ag distance is 3.84 Å, Ag–Al 3.84 Å and Al–Al 3.84 Å.", "Formation energy: −0.911 eV per atom, from fcc Ag (space group Fm-3m), fcc Al (space group Fm-3m) and orthorhombic S₈ (space group Fddd).", "Magnetism: no moments survive from a start with parallel spins.", "Band gap (r²SCAN+D4): 2.55 eV, indirect, from a point near k = (0.57, 0, 0) to Γ. The least direct gap is 2.56 eV, at Γ. Here k is in the reciprocal axes of the conventional cell."]}, "run_times": {"this_calculation": ["r²SCAN+D4 single point, 2 runs (8 atoms): 7 s (75 k-points, spin-polarised) and 7 s (245 k-points) on 4 vCPUs (Intel Xeon).", "r²SCAN+D4 relaxation (8 atoms, 75 k-points, 5 steps): 7 s on 4 vCPUs (Intel Xeon).", "r²SCAN+D4 single point with band energies, 2 runs (8 atoms, 75 k-points): 7 s (bands at 25 k-points) and 12 s (bands at 51 k-points) on 4 vCPUs (Intel Xeon).", "Together these used 2.7 vCPU-minutes."]}}